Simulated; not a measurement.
{"formula": "IrPTe", "space_group": "Pbca", "property": "point defect", "of": {"defect": "interstitial H"}, "method": {"name": "DD-RSH-CAM supercell at one k-point, with the atoms held where r²SCAN left them after a search in PBEsol, and corrected for its size", "program": "VASP 6.6.1, with our DFT code for the band gap and the permittivities, and pydefect 0.10.1 for the correction", "known_error": "Hydrogen's levels were 0.13 eV from measured ones on average in eight semiconductors."}, "notes": ["Charges from +1 to −1 were calculated, in a supercell of 96 atoms whose images lie 12.2 Å apart. There, at one mean-value k-point, away from Γ, VASP relaxed 13 defect structures with PBEsol, and then, with r²SCAN, the best at each charge that the defect held. A relaxation stops, often at its first step in the second functional, once it is predicted to gain under 4 meV more in the first or 8 meV in the second, and that gain is counted. One that runs out of steps may have up to 50 meV left. The size correction (after Kumagai and Oba) uses a static permittivity of 20 to 24 by axis.", "VASP then ran DD-RSH-CAM on three of the defect's structures and on the perfect cell, with the atoms held. Those are the states that were stable in r²SCAN or might become so, and the hybrid hasn't tested any other charge. The valence-band top is the perfect cell's highest level, moved by r²SCAN's step from its k-point to the true top, and the gap of 1.3 eV is DD-RSH-CAM's by our DFT code. These values leave out spin–orbit coupling, which hardly changes the ground state's gap. DD-RSH-CAM's share of exact exchange falls from 100% at short range to 6% at long range, which is the inverse of the crystal's electronic permittivity, and is half way between at 0.3 Å. Where a band edge is made of d levels whose shell isn't full, DD-RSH-CAM's gap can be far too wide: by 1 to 3 eV in the monoxides from MnO to NiO (Liu et al., 2020, J. Phys.: Condens. Matter 32, 015502). In our tests it is 0.7 eV too wide in TiO₂, whose shell is empty, and in LiCoO₂, whose cobalt has no moment, it is 6.5 eV where HSE06 gives 4.2.", "Only its likeliest places were calculated, so a lower one may have been missed. Only the nearest neighbours are listed, so longer bonds may be left out.", "The remaining notes are on the crystal's structure and ground state.", "A real form can lie above another if it is made at high pressure or temperature. DFT can also misrank two forms, as r²SCAN puts rutile above anatase, and hcp Co above bcc."], "caution": "The crystal's structure or ground state is in some doubt; see the notes after the results.", "structure": {"cell": {"a": 6.069, "b": 6.089, "c": 12.305}, "sites": [["Ir", "8c", 0.0209, 0.174, 0.1418], ["P", "8c", 0.123, 0.5455, 0.1898], ["Te", "8c", 0.1197, 0.2112, 0.9271]], "relaxed_in": "r²SCAN", "starting_structure": "a calculated one from the Materials Project"}, "values": {"host_band_gap_eV": 1.34, "stable_charges": [1, -1], "transition_levels": [{"charges": "+1/-1", "above_valence_band_eV": 0.92, "below_conduction_band_eV": 0.42}]}, "ground_state": {"method": "r²SCAN", "program": "our DFT code", "energy_above_hull_meV_per_atom": 36, "magnetic_order": "none"}, "notes_on_the_results": {"notes": ["As the Fermi level rises through the gap, the defect's charge goes from +1 to −1. (+1/−1) lies 0.92 eV above the valence-band top and 0.42 eV below the conduction-band bottom. It takes more than one electron at once (negative U), and there the charge 0 lies 0.40 eV higher by a hydrogen-like estimate.", "Counting from the valence-band top, the study from r²SCAN's energies, in HSE06's gap of 1.5 eV, has (+1/−1) at 1.16 eV. That puts (+1/−1) 0.37 eV below HSE06's conduction-band bottom.", "At a charge of +1, it has 1 Ir at 1.58 Å. At a charge of −1, it has 1 P at 1.40 Å.", "The remaining notes are on the crystal's structure and ground state.", "Another structure of this formula, one built by analogy with a form of IrAsTe, in space group P2_13, lies 28 meV per atom below the crystal.", "Without spin–orbit coupling, a narrow gap in r²SCAN of a compound of Sb, Te, Hg or Tl can be too wide as well as too narrow."]}, "run_times": {"this_property": ["Our DFT code, r²SCAN DFPT permittivity and Born charges with their ground state (24 atoms, 48 k-points, further k-points of its own for the field's response): 3.0 min on 16 vCPUs (AMD EPYC).", "Our DFT code, RPA@r²SCAN dielectric matrix at one q-point with its ground state (24 atoms, 2 k-points, 1,897 empty bands, 150 eV screening cutoff): 1.9 min on 16 vCPUs (AMD EPYC).", "Our DFT code, DD-RSH-CAM single point (24 atoms, 75 k-points): 2.8 min on 32 vCPUs (AMD EPYC).", "Our DFT code, DD-RSH-CAM's screened stand-in single point with band energies (24 atoms, 75 k-points, bands at 4 k-points): 7.0 min on 32 vCPUs (AMD EPYC).", "Our DFT code, r²SCAN single point (24 atoms, 24 k-points): 15 s on 4 vCPUs (AMD EPYC).", "Our DFT code, HSE06 single point with band energies (24 atoms, 75 k-points, bands at 4 k-points): 6.2 min on 32 vCPUs (AMD EPYC).", "Our DFT code, r²SCAN single point with band energies (24 atoms, 75 k-points, bands at 4 k-points): 10 s on 16 vCPUs (AMD EPYC).", "Our DFT code, r²SCAN DFPT Γ-point phonons, permittivity and Born charges with their ground state (24 atoms, 48 k-points, further k-points of its own for the field's response): 3.3 min on 16 vCPUs (AMD EPYC).", "pydefect, finite-size charge corrections, 15 runs: 2 s each on 4 vCPUs, summing to 30 s.", "Its runs, timed or not, include those on the perfect crystal, and the semilocal search for the defect's structures."]}}